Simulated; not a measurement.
{"formula": "ScAl3N4", "space_group": "Cm", "property": "vacancy", "of": {"defect": "Al vacancy", "site": ["Al", "2a", 0.7479, 0, 0.4151], "charge": 0}, "method": {"name": "r²SCAN supercell, relaxed in a fixed cell", "program": "dft", "known_error": "In 25 pure metals the vacancy's energy was 0.3 eV from the measured one on average and up to 1.1 eV off, and five vacancies other than O's in compounds with a gap were 0.2 to 1.1 eV too low; no alloy or metallic compound was checked, and of magnetic compounds only two oxides, whose O vacancies were 0.3 and 0.9 eV too high."}, "notes": ["It is in a supercell of 96 atoms that repeats every 11.1 Å.", "In the compound the chemical potential of Al is at most its element's, and wherever it is lower, the vacancy costs less by as much.", "Only the neutral defect was calculated, though in a crystal with a gap a charged one may cost less.", "An element's sites are numbered in the order in which the structure lists them.", "The remaining notes are on the crystal's structure and ground state.", "The gap in r²SCAN is typically 20 to 30% too narrow, by our tests."], "caution": "Some of these results are doubtful; see the notes after them.", "values": {"formation_energy_with_its_atom_put_in_its_element_eV": 9.01, "the_same_with_no_atom_moved_eV": 10.16, "element_as": "fcc Al (space group Fm-3m)", "change_of_net_moment_muB": 3.0}, "structure": {"cell": {"a": 11.564, "b": 3.205, "c": 5.596, "beta": 118.94}, "sites": [["Sc", "2a", 0, 0, 0], ["Al", "2a", 0.2402, 0, 0.8994], ["Al", "2a", 0.4946, 0, 0.4882], ["Al", "2a", 0.7479, 0, 0.4151], ["N", "2a", 0.052, 0, 0.6956], ["N", "2a", 0.3007, 0, 0.2941], ["N", "2a", 0.5628, 0, 0.2479], ["N", "2a", 0.7946, 0, 0.7943]], "relaxed_in": "r²SCAN", "starting_structure": "an ordered model of a disordered alloy, made by putting other elements into a structure from the Materials Project or the Crystallography Open Database and relaxing it with the learned potential PET-OMat"}, "ground_state": {"method": "r²SCAN", "program": "dft", "energy_above_hull_meV_per_atom": 157, "magnetic_order": "none"}, "notes_on_the_results": {"notes": ["Of the sites that DFT relaxed, the cheapest is Al3.", "Relaxing moves the nearest atoms: 4 N by 0.06 to 0.35 Å outwards.", "The crystal's gap in r²SCAN is 4.26 eV, and the vacancy leaves 3.0 empty states in it, about 1.5 eV above the valence band. Its filled levels lie up to about 0.2 eV above the valence band.", "Many real oxides, nitrides and halides trap a hole on one or two anions beside a cation's vacancy, and a functional without exact exchange tends to spread it. So such a vacancy's empty levels may lie much deeper in the gap, and nothing here shows that it is a shallow acceptor.", "A learned potential (PET-OMat) gave DFT its first guesses. It also pushed the atoms around this vacancy to look for other minima, and the lowest that it reached in that way led DFT to a higher form. From the undistorted crystal, DFT reached the same energy. 12 further starting structures for DFT had a new bond between two of the vacancy's anions. Those gave no clearly lower form. Also relaxed: Al1 from its first guess, 0.12 eV higher (its largest move is N's 0.37 Å and its highest filled level lies about 0.4 eV above the valence band); Al2 from a pushed guess, 0.24 eV higher (its largest move is Al's 2.38 Å and its shortest new contact is Al–N at 1.85 Å); Al1 from a pushed guess, 0.24 eV higher (its largest move is Al's 0.90 Å and its shortest new contact is Al–N at 1.98 Å); Al2 from its first guess, 0.52 eV higher; Al3 from a pushed guess, 0.59 eV higher; Al2 from a starting structure with bonded anions, 0.81 eV higher; Al1 from a starting structure with bonded anions, 1.20 eV higher; Al2 from a starting structure with bonded anions, 1.23 eV higher; Al3 from a starting structure with bonded anions, 1.33 eV higher; Al1 from a starting structure with bonded anions, 1.74 eV higher; Al1 from a starting structure with bonded anions, 1.87 eV higher; Al1 from a starting structure with bonded anions, 1.94 eV higher; and 4 more."]}, "run_times": {"this_property": ["The learned potential PET-OMat, relaxations of a supercell with a vacancy (95 atoms, 3 defect positions): 91 s on 16 vCPUs (AMD EPYC).", "r²SCAN relaxation in a fixed cell, 37 runs (95 atoms, 6 k-points): from 14 s (5 steps) to 3.5 min (spin-polarised, 7 steps) on 16 vCPUs, summing to 36 min.", "r²SCAN relaxation in a fixed cell, 5 runs (6 k-points): from 4 s (96 atoms, 4 steps) to 6 s (95 atoms, spin-polarised, 9 steps) on one H100 GPU, summing to 23 s.", "r²SCAN relaxation in a fixed cell (95 atoms, 6 k-points, 6 steps): 2.8 min on 4 vCPUs (Intel Xeon Platinum 8259CL).", "r²SCAN single point, 18 runs: from 4 s (8 atoms, 72 k-points) to 5.1 min (95 atoms, 6 k-points, spin-polarised) on 4 vCPUs, summing to 29 min.", "r²SCAN single point, 37 runs (95 atoms, spin-polarised): from 21 s to 48 s (both of those: 6 k-points) on 16 vCPUs, summing to 20 min.", "r²SCAN single point, 4 runs (95 atoms, 6 k-points, spin-polarised): 4 to 5 s each on one H100 GPU, summing to 16 s.", "Together these used 17 vCPU-hours and 39 s of an H100.", "Its runs, timed or not, include those on the perfect crystal, but not any shared ones behind its element's energy."]}}